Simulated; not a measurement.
{"formula": "La4RuIn", "space_group": "F-43m", "property": "orbital make-up of the electronic states", "method": {"name": "r²SCAN, with Löwdin's projections of the states", "program": "our DFT code", "known_error": "In our tests on 61 crystals, our DFT code and VASP agreed within 0.05 eV on a centre and 1 point on a share nine times in ten, but another choice of orbitals often changes a share by 10 to 60% of itself, and typically moves a centre by 0.1 eV, or by 0.3 for an early metal's d and 0.7 for a metal's p."}, "notes": ["Our DFT code projects the states on free atoms' orbitals, made orthogonal by Löwdin's method, and our own script averages over energy, so counts and shares are approximate.", "A shell's centre is the mean energy of the middle 80% of its filled states, over all its element's atoms, and its marks are the means around their 10% and 90% points. Its count includes its share of the bonds, so a formally empty shell has one too.", "Energies are from the Fermi level, and states are counted down to −12 eV, or −17 for La 5d, In 5s and In 5p. A shell may have gaps between its marks, so its centre is a mean and needn't be a level. Weight in a distant band can pull a mark far out, and the centre too.", "Densities of states are of both spins, and are converged to about 5%, except beside narrow peaks and in dips. Those at the Fermi level are averaged over about 0.1 eV, so beside a steep edge they take in its tail.", "The rest of the states lies in shells that aren't named, such as most elements' outer s, or in no orbital, as between the atoms. Most metals' empty p shells aren't projected on, so their neighbours' counts and shares take in part of that weight.", "The d shell of La is wide enough to take in part of the neighbours' states, so its weight in the filled states and at the Fermi level can be too high.", "The f shell of La is empty in the free atom, so its count is mixed in from other states, and its weight in the filled states and at the Fermi level depends much on the projection.", "These states are calculated without spin–orbit coupling, which would split In 5p."], "structure": {"cell": {"a": 14.231}, "sites": [["La", "16e", 0.0966, 0.0966, 0.0966], ["La", "24f", 0.3081, 0, 0], ["La", "24g", 0.5591, 0.25, 0.25], ["Ru", "16e", 0.8857, 0.8857, 0.8857], ["In", "16e", 0.3295, 0.3295, 0.3295]], "relaxed_in": "r²SCAN", "starting_structure": "a calculated one from the Alexandria database"}, "values": {"filled_shells": {"La 5d": {"electrons_per_atom": 2.2, "centre_eV": -1.48, "lower_mark_eV": -3.2, "upper_mark_eV": -0.3}, "La 4f": {"electrons_per_atom": 0.2, "centre_eV": -1.32, "lower_mark_eV": -2.4, "upper_mark_eV": -0.2}, "Ru 4d": {"electrons_per_atom": 7.4, "centre_eV": -2.07, "lower_mark_eV": -2.6, "upper_mark_eV": -1.3}, "In 5s": {"electrons_per_atom": 1.2, "centre_eV": -5.42, "lower_mark_eV": -7.3, "upper_mark_eV": -3.6}, "In 5p": {"electrons_per_atom": 2.1, "centre_eV": -1.83, "lower_mark_eV": -5.2, "upper_mark_eV": -0.5}}, "states_at_the_fermi_level_per_eV_per_atom": 0.71, "mean_states_per_eV_per_atom_in_ranges_from_the_fermi_level": {"−1.5 to 0 eV": 0.84, "−0.3 to 0 eV": 0.76, "0 to 0.3 eV": 0.89, "0 to 1.5 eV": 1.3}, "shares_at_the_fermi_level_percent": {"La 5d": 66, "In 5p": 8, "La 4f": 7, "Ru 4d": 6, "In 5s": 1, "the rest": 12}, "states_at_the_fermi_level_per_eV_per_atom_of_its_element": {"La 5d": 0.7, "La 4f": 0.075, "Ru 4d": 0.27, "In 5s": 0.032, "In 5p": 0.36}}, "ground_state": {"method": "r²SCAN", "program": "our DFT code", "energy_above_hull_meV_per_atom": 9, "magnetic_order": "none"}, "notes_on_the_results": {"notes": ["Within 1.5 eV of the Fermi level the density of states, per eV and atom and averaged over about 0.1 eV, is highest (2.28) at the upper end of that range. Within 1.5 eV of the Fermi level it is lowest (0.46) at −1.05 eV."]}, "run_times": {"this_property": ["Our DFT code, r²SCAN single point with density of states (24 atoms, 5×5×5 k-mesh, 8×8×8 k-mesh for the density of states): 81 s on 16 vCPUs (AMD EPYC)."]}}